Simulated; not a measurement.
{"formula": "SrMg2In3", "space_group": "P6_3/mmc", "property": "orbital make-up of the electronic states", "method": {"name": "r²SCAN, with Löwdin's projections of the states", "program": "our DFT code", "known_error": "In our tests on 61 crystals, our DFT code and VASP agreed within 0.05 eV on a centre and 1 point on a share nine times in ten, but another choice of orbitals often changes a share by 10 to 60% of itself, and typically moves a centre by 0.1 eV, or by 0.3 for an early metal's d and 0.7 for a metal's p."}, "notes": ["Our DFT code projects the states on free atoms' orbitals, made orthogonal by Löwdin's method, and our own script averages over energy, so counts and shares are approximate.", "A shell's centre is the mean energy of the middle 80% of its filled states, over all its element's atoms, and its marks are the means around their 10% and 90% points. Its count includes its share of the bonds, so a formally empty shell has one too.", "Energies are from the Fermi level, and states are counted down to −17 eV. A shell may have gaps between its marks, so its centre is a mean and needn't be a level. Weight in a distant band can pull a mark far out, and the centre too.", "Densities of states are of both spins, and are converged to about 5%, except beside narrow peaks and in dips. Those at the Fermi level are averaged over about 0.1 eV, so beside a steep edge they take in its tail.", "The rest of the states lies in shells that aren't named, such as most elements' outer s, or in no orbital, as between the atoms. Most metals' empty p shells aren't projected on, so their neighbours' counts and shares take in part of that weight.", "The empty d shell of Sr is projected on for the shares, and not for the counts.", "The d shell of Sr is wide enough to take in part of the neighbours' states, so its weight at the Fermi level can be too high.", "These states are calculated without spin–orbit coupling, which would split In 5p."], "caution": "The crystal's structure or ground state is in some doubt; see the notes after the results.", "structure": {"cell": {"a": 5.152, "c": 13.984}, "sites": [["Sr", "2b", 0, 0, 0.25], ["Mg", "4f", "1/3", "2/3", 0.0861], ["In", "2a", 0, 0, 0], ["In", "4f", "1/3", "2/3", 0.6359]], "relaxed_in": "r²SCAN", "starting_structure": "a calculated one from the Alexandria database"}, "values": {"filled_shells": {"In 5s": {"electrons_per_atom": 1.5, "centre_eV": -5.23, "lower_mark_eV": -7.6, "upper_mark_eV": -1.5}, "In 5p": {"electrons_per_atom": 2.7, "centre_eV": -2.29, "lower_mark_eV": -5.8, "upper_mark_eV": -0.4}}, "states_at_the_fermi_level_per_eV_per_atom": 0.48, "mean_states_per_eV_per_atom_in_ranges_from_the_fermi_level": {"−1.5 to 0 eV": 0.47, "−0.3 to 0 eV": 0.52, "0 to 0.3 eV": 0.48, "0 to 1.5 eV": 0.4}, "shares_at_the_fermi_level_percent": {"In 5p": 56, "Sr 4d": 19, "In 5s": 12, "the rest": 12}, "states_at_the_fermi_level_per_eV_per_atom_of_its_element": {"Sr 4d": 0.55, "In 5s": 0.11, "In 5p": 0.54}}, "ground_state": {"method": "r²SCAN", "program": "our DFT code", "energy_above_hull_meV_per_atom": 108, "magnetic_order": "none"}, "notes_on_the_results": {"notes": ["Within 1.5 eV of the Fermi level the density of states, per eV and atom and averaged over about 0.1 eV, is highest (0.58) at −0.85 eV. Within 1.5 eV of the Fermi level it is lowest (0.26) at +1.25 eV.", "The remaining notes are on the crystal's structure and ground state.", "Started from a learned potential's guess instead, DFT relaxes the crystal into another form, with space group P6_3/mmc and 27.32 Å³ per atom, which is 3 meV per atom lower."]}, "run_times": {"this_property": ["Our DFT code, r²SCAN single point with density of states, 2 runs (12 atoms, 192 k-points, 1,125-point k-mesh for the density of states): 14 to 21 s each on 16 vCPUs (AMD EPYC).", "Of these, the runs added for the analysis of the shells (methods run: r²SCAN) used 3.7 vCPU-minutes.", "Of these, the runs added for the analysis of the Fermi level (methods run: r²SCAN) used 5.6 vCPU-minutes.", "A calculation may also rest on runs that weren't added for it."]}}